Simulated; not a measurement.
{"material": "amorphous B₀.₈Si₀.₂O₁.₆ on SiGe", "family": "amorphous insulators on silicon, germanium and other cubic channels", "design": {"channel": "SiGe", "host": "B", "guest": "Si", "share": 0.2, "nitrogen": 0}, "what": "one periodic stack of amorphous B₀.₈Si₀.₂O₁.₆ and SiGe(001), with two interfaces", "formula": "B44Ge44O104Si55", "method": "A stack is periodic, with two abrupt interfaces on SiGe(001), and has no native oxide, interlayer, hydrogen or fixed charge. The insulator has just enough extra anions to take the electrons of the faces' cut bonds. The channel is an unstrained, ordered cell of eight atoms, and not a random alloy. The insulator was melted and quenched between the faces by the learned potential PET-MAD, with every mass set to 25 u, under restraints that keep the channel whole, its back bonds free of anions, the anions apart and the film unpolarised. Then r²SCAN relaxed it for up to about eight steps at one k-point, with the channel's inner planes held, and lined up the two sides by the potentials at their atoms. The insulator's edges are medians over 6 cells of the glass alone, which PET-MAD quenched and r²SCAN relaxed. They are from PBE0 with 1/ε∞ of exact exchange, in one snapshot of PET-MAD's zero-point and 300 K vibrations. The channel's edges are HSE06's at r²SCAN's lattice, with the valence edge raised as spin–orbit coupling raises r²SCAN's. The code is our DFT code, but for the channel's lattice and spin–orbit shift and the glass's ε∞, which are VASP's.", "check_against_measurements": {"summary": "This method failed its check, against internal photoemission from one group on 12 channels and photoemission from seven groups on silicon. Between channels, a change in the insulator's conduction edge over the channel's valence edge was 0.68 eV off (root mean square), where 0.5 was allowed and predicting no change gives 0.70. A change of insulator was 0.69 eV off for electrons, against 0.64, and 0.87 for holes, against 0.92. Without silica, both were about twice as far off as predicting no change. Against internal photoemission, the conduction edges of insulators other than silica lay 0.5 eV too low on silicon, on average, and 0.5 eV too high on germanium. Barriers for holes were 0.7 eV too high on average, and Al₂O₃'s and HfO₂'s on silicon 0.9 to 2.3 eV too high. Nine of the alloy channels weren't compared, SiGe among them. The channel's gap, which the barrier for electrons subtracts, is unchecked, as are the density, the permittivity and the bonds.", "properties": {}}, "caveats": ["The potential feels no long-range field, and it sets where the ions near the interface end up, and so the interface's dipole. Melting eight pairs again in r²SCAN moved their mean barriers by up to 0.7 eV, and the standard errors leave that out.", "A stack has a gap if r²SCAN gives it over 0.3 eV at its one k-point. The others are averaged in, and the mean is unsound if they are the majority.", "By our own rule, a cell is partly crystallised if its cations' strongest Bragg peak is over half a perfect crystal's. Glassy ones have 0.15 to 0.4 of it, and some lie between.", "The hybrid's gaps of these glasses can miss those of real films by about 2 eV either way. Silica's is 9.9 eV against a measured 8.9 (Afanas'ev and Stesmans, 2000)."], "this_stack": {"electron_barrier_ev": 4.741, "hole_barrier_ev": 4.762, "r2scan_gap_at_one_k_point_ev": 0.831}, "mean_of_all_stacks": {"electron_barrier_ev": 3.948, "hole_barrier_ev": 5.555, "percent_with_a_gap": 70.0}, "partly_crystallised": false, "strongest_bragg_peak_of_the_cations": 0.188, "mean_atom_of_the_channel_faces": {"bonds_to_insulator_anions": 1.938, "bonds_to_insulator_cations": 0.062, "bonds_along_the_face": 0.0, "share_with_under_four_bonds": 0.062}, "largest_force_left_ev_angstrom": 0.529, "quench_ps": 13.8, "structure_from_learned_potential": {"lattice_angstrom": [[11.106, 0.0, 0.0], [0.0, 11.106, 0.0], [0.0, 0.0, 34.035]], "sites_fractional": [["Si", 0.0359, 0.0063, 0.4038], ["Ge", 0.2239, 0.2327, 0.4043], ["Si", 0.0344, 0.536, 0.4098], ["Ge", 0.2681, 0.7272, 0.4029], ["Si", 0.5227, 0.9981, 0.4042], ["Ge", 0.7342, 0.2081, 0.4152], ["Si", 0.5757, 0.5148, 0.427], ["Ge", 0.7165, 0.7474, 0.3998], ["Si", 0.1115, 0.3786, 0.3664], ["Ge", 0.3816, 0.1232, 0.3689], ["Si", 0.1415, 0.8689, 0.3645], ["Ge", 0.3979, 0.5907, 0.3647], ["Si", 0.6282, 0.3772, 0.3743], ["Ge", 0.8822, 0.1164, 0.3685], ["Si", 0.6131, 0.8769, 0.3567], ["Ge", 0.8804, 0.6243, 0.369], ["Si", 0.9964, 0.2486, 0.3268], ["Ge", 0.2542, 0.0044, 0.3254], ["Si", 0.0035, 0.7513, 0.3269], ["Ge", 0.2438, 0.496, 0.3255], ["Si", 0.505, 0.2553, 0.3295], ["Ge", 0.7521, 0.0035, 0.3246], ["Si", 0.4922, 0.7401, 0.3238], ["Ge", 0.7492, 0.4976, 0.3286], ["Si", 0.1223, 0.125, 0.2855], ["Ge", 0.3778, 0.375, 0.2855], ["Si", 0.1223, 0.625, 0.2855], ["Ge", 0.3778, 0.875, 0.2855], ["Si", 0.6223, 0.125, 0.2855], ["Ge", 0.8778, 0.375, 0.2855], ["Si", 0.6223, 0.625, 0.2855], ["Ge", 0.8778, 0.875, 0.2855], ["Si", 0.0027, 0.0, 0.2447], ["Ge", 0.2472, 0.25, 0.2447], ["Si", 0.0027, 0.5, 0.2447], ["Ge", 0.2472, 0.75, 0.2447], ["Si", 0.5027, 0.0, 0.2447], ["Ge", 0.7472, 0.25, 0.2447], ["Si", 0.5027, 0.5, 0.2447], ["Ge", 0.7472, 0.75, 0.2447], ["Si", 0.1223, 0.375, 0.2039], ["Ge", 0.3778, 0.125, 0.2039], ["Si", 0.1223, 0.875, 0.2039], ["Ge", 0.3778, 0.625, 0.2039], ["Si", 0.6223, 0.375, 0.2039], ["Ge", 0.8778, 0.125, 0.2039], ["Si", 0.6223, 0.875, 0.2039], ["Ge", 0.8778, 0.625, 0.2039], ["Si", 0.0027, 0.25, 0.1632], ["Ge", 0.2472, 0.0, 0.1632], ["Si", 0.0027, 0.75, 0.1632], ["Ge", 0.2472, 0.5, 0.1632], ["Si", 0.5027, 0.25, 0.1632], ["Ge", 0.7472, 0.0, 0.1632], ["Si", 0.5027, 0.75, 0.1632], ["Ge", 0.7472, 0.5, 0.1632], ["Si", 0.1223, 0.125, 0.1224], ["Ge", 0.3778, 0.375, 0.1224], ["Si", 0.1223, 0.625, 0.1224], ["Ge", 0.3778, 0.875, 0.1224], ["Si", 0.6223, 0.125, 0.1224], ["Ge", 0.8778, 0.375, 0.1224], ["Si", 0.6223, 0.625, 0.1224], ["Ge", 0.8778, 0.875, 0.1224], ["Si", 0.0071, 0.995, 0.0809], ["Ge", 0.2504, 0.2505, 0.081], ["Si", 0.9988, 0.5035, 0.0818], ["Ge", 0.2473, 0.7476, 0.0811], ["Si", 0.4995, 0.0073, 0.0781], ["Ge", 0.7562, 0.24, 0.0825], ["Si", 0.5033, 0.4978, 0.0836], ["Ge", 0.7439, 0.7546, 0.0798], ["Si", 0.1115, 0.3672, 0.0437], ["Ge", 0.3894, 0.1511, 0.0345], ["Si", 0.1284, 0.8739, 0.0382], ["Ge", 0.37, 0.6079, 0.0434], ["Si", 0.6331, 0.3757, 0.0478], ["Ge", 0.8866, 0.1201, 0.0401], ["Si", 0.609, 0.8696, 0.0372], ["Ge", 0.8898, 0.6422, 0.0401], ["Si", 0.0271, 0.2285, 0.9986], ["Ge", 0.2369, 0.0273, 0.0008], ["Si", 0.0397, 0.725, 0.9951], ["Ge", 0.2251, 0.4931, 0.0009], ["Si", 0.5225, 0.3035, 0.995], ["Ge", 0.7572, 0.9894, 0.0015], ["Si", 0.4709, 0.7365, 0.0007], ["Ge", 0.7596, 0.4991, 0.0088], ["Si", 0.2158, 0.4087, 0.9099], ["O", 0.0454, 0.6382, 0.7156], ["B", 0.9282, 0.3927, 0.9571], ["O", 0.621, 0.7984, 0.5754], ["O", 0.3913, 0.1222, 0.8129], ["Si", 0.2054, 0.5897, 0.636], ["O", 0.6104, 0.3973, 0.5036], ["O", 0.2972, 0.0591, 0.5679], ["O", 0.5438, 0.466, 0.8701], ["B", 0.0715, 0.5916, 0.7515], ["O", 0.5521, 0.4903, 0.7647], ["B", 0.7137, 0.2455, 0.7125], ["B", 0.0604, 0.2536, 0.8689], ["O", 0.6235, 0.4503, 0.6342], ["B", 0.3767, 0.9061, 0.9543], ["B", 0.8816, 0.8056, 0.6412], ["O", 0.7052, 0.3076, 0.7473], ["B", 0.8969, 0.8352, 0.9453], ["Si", 0.7849, 0.9582, 0.8842], ["O", 0.8303, 0.659, 0.8172], ["B", 0.8404, 0.5848, 0.8492], ["O", 0.9959, 0.7631, 0.9509], ["B", 0.5115, 0.8507, 0.5799], ["O", 0.7005, 0.5138, 0.453], ["B", 0.5819, 0.1907, 0.5888], ["O", 0.4882, 0.266, 0.7718], ["O", 0.4738, 0.8988, 0.4358], ["O", 0.7559, 0.5439, 0.5199], ["O", 0.7615, 0.1609, 0.5289], ["B", 0.2251, 0.446, 0.7822], ["O", 0.1213, 0.126, 0.9857], ["O", 0.2445, 0.9529, 0.753], ["O", 0.8983, 0.9962, 0.7398], ["B", 0.3611, 0.6338, 0.6919], ["O", 0.4678, 0.2671, 0.8695], ["O", 0.7893, 0.2251, 0.4619], ["O", 0.6594, 0.3706, 0.8194], ["O", 0.1634, 0.1397, 0.7733], ["O", 0.6152, 0.0963, 0.421], ["O", 0.4676, 0.9233, 0.5506], ["O", 0.9777, 0.9202, 0.4364], ["O", 0.8625, 0.0803, 0.8888], ["Si", 0.9629, 0.9243, 0.5781], ["O", 0.9839, 0.8001, 0.5539], ["O", 0.9468, 0.5834, 0.8694], ["O", 0.8949, 0.8105, 0.7741], ["O", 0.7586, 0.2479, 0.9162], ["B", 0.3316, 0.4351, 0.595], ["Si", 0.0349, 0.4932, 0.4958], ["O", 0.4834, 0.4348, 0.9754], ["O", 0.3317, 0.4993, 0.7932], ["O", 0.4722, 0.4494, 0.453], ["B", 0.7608, 0.0897, 0.5606], ["O", 0.2763, 0.5585, 0.6766], ["O", 0.5568, 0.2531, 0.6227], ["O", 0.8587, 0.8557, 0.908], ["O", 0.6747, 0.1104, 0.5892], ["O", 0.5142, 0.2123, 0.5556], ["B", 0.7115, 0.5722, 0.5564], ["O", 0.0801, 0.0098, 0.5716], ["O", 0.9583, 0.16, 0.5003], ["B", 0.8556, 0.2002, 0.8953], ["Si", 0.4363, 0.5766, 0.7713], ["O", 0.3447, 0.4332, 0.8892], ["O", 0.1349, 0.619, 0.9863], ["B", 0.1445, 0.2262, 0.8012], ["O", 0.4104, 0.3327, 0.5089], ["Si", 0.4466, 0.7579, 0.4477], ["B", 0.5536, 0.5357, 0.9673], ["O", 0.4775, 0.694, 0.7963], ["Si", 0.8624, 0.8916, 0.4652], ["B", 0.5541, 0.4906, 0.6036], ["O", 0.773, 0.6534, 0.5787], ["O", 0.1201, 0.5141, 0.8994], ["O", 0.2695, 0.3147, 0.4454], ["O", 0.845, 0.8739, 0.9795], ["O", 0.4763, 0.8906, 0.9317], ["O", 0.0575, 0.9485, 0.7819], ["B", 0.8311, 0.1386, 0.4942], ["Si", 0.6013, 0.358, 0.7759], ["O", 0.3658, 0.8284, 0.9858], ["O", 0.75, 0.8377, 0.4398], ["O", 0.7427, 0.083, 0.9595], ["O", 0.1764, 0.4607, 0.4871], ["B", 0.3748, 0.7543, 0.633], ["O", 0.6161, 0.1064, 0.8324], ["O", 0.6038, 0.5262, 0.5691], ["B", 0.0219, 0.2599, 0.5056], ["O", 0.2205, 0.4779, 0.6056], ["Si", 0.6671, 0.984, 0.811], ["B", 0.5255, 0.9639, 0.9035], ["B", 0.0093, 0.6633, 0.6783], ["O", 0.9126, 0.7372, 0.673], ["O", 0.4514, 0.037, 0.8828], ["O", 0.0736, 0.2008, 0.833], ["B", 0.6497, 0.4514, 0.8497], ["O", 0.8138, 0.0123, 0.483], ["B", 0.203, 0.3417, 0.4786], ["B", 0.7176, 0.7526, 0.5951], ["O", 0.565, 0.6699, 0.421], ["O", 0.6789, 0.2996, 0.6788], ["O", 0.8557, 0.3864, 0.9896], ["O", 0.7794, 0.9351, 0.8373], ["B", 0.7894, 0.0513, 0.7401], ["O", 0.0656, 0.6156, 0.6458], ["O", 0.9631, 0.8802, 0.6239], ["O", 0.2414, 0.4073, 0.9571], ["B", 0.3506, 0.9558, 0.5517], ["O", 0.9083, 0.776, 0.4899], ["B", 0.6989, 0.1883, 0.9457], ["B", 0.4316, 0.1585, 0.776], ["B", 0.6921, 0.4821, 0.4924], ["B", 0.9503, 0.9166, 0.7658], ["O", 0.9441, 0.2745, 0.8821], ["B", 0.6203, 0.3314, 0.6458], ["O", 0.4174, 0.0801, 0.7457], ["O", 0.4131, 0.7236, 0.6699], ["O", 0.6756, 0.5327, 0.9656], ["O", 0.1588, 0.2868, 0.8906], ["O", 0.1515, 0.4993, 0.7551], ["O", 0.2692, 0.7104, 0.6179], ["O", 0.004, 0.2951, 0.9563], ["B", 0.1935, 0.9904, 0.5603], ["O", 0.4428, 0.8334, 0.6125], ["O", 0.6466, 0.959, 0.8991], ["O", 0.4341, 0.8673, 0.7572], ["O", 0.7649, 0.8037, 0.6276], ["O", 0.1252, 0.1116, 0.4192], ["O", 0.5657, 0.8798, 0.8118], ["B", 0.4241, 0.2906, 0.5474], ["O", 0.2468, 0.8928, 0.5403], ["O", 0.9748, 0.5009, 0.4511], ["O", 0.4316, 0.4981, 0.6073], ["O", 0.7026, 0.0218, 0.7671], ["O", 0.7666, 0.1348, 0.7115], ["Si", 0.4826, 0.1376, 0.8498], ["B", 0.366, 0.9683, 0.7524], ["O", 0.5002, 0.6468, 0.964], ["B", 0.9167, 0.703, 0.7923], ["O", 0.1431, 0.6291, 0.4155], ["O", 0.745, 0.5185, 0.8617], ["O", 0.9282, 0.4855, 0.9315], ["O", 0.0156, 0.6328, 0.7846], ["O", 0.5926, 0.2335, 0.9603], ["B", 0.4504, 0.3877, 0.8756], ["B", 0.4917, 0.8133, 0.788], ["O", 0.2943, 0.9949, 0.9523], ["O", 0.0178, 0.6167, 0.5197], ["O", 0.1446, 0.2506, 0.4974], ["O", 0.4384, 0.7038, 0.4887], ["B", 0.9693, 0.731, 0.5214], ["O", 0.1986, 0.3359, 0.7977], ["O", 0.9748, 0.3732, 0.5149], ["B", 0.1525, 0.0173, 0.7696], ["B", 0.4968, 0.392, 0.4885], ["B", 0.9977, 0.5255, 0.9003], ["O", 0.3414, 0.3332, 0.5735], ["O", 0.3946, 0.6226, 0.7293], ["O", 0.8429, 0.9971, 0.5673]]}, "structure_after_r2scan": {"lattice_angstrom": [[11.106, 0.0, 0.0], [0.0, 11.106, 0.0], [0.0, 0.0, 34.035]], "sites_fractional": [["Si", 0.0314, 0.0062, 0.4042], ["Ge", 0.2204, 0.2283, 0.4074], ["Si", 0.0272, 0.533, 0.4097], ["Ge", 0.2518, 0.7405, 0.4122], ["Si", 0.52, 0.995, 0.4051], ["Ge", 0.7281, 0.2084, 0.4152], ["Si", 0.5724, 0.5114, 0.4303], ["Ge", 0.7236, 0.7499, 0.398], ["Si", 0.1105, 0.3739, 0.3691], ["Ge", 0.3777, 0.1218, 0.3712], ["Si", 0.1381, 0.8703, 0.3649], ["Ge", 0.3553, 0.641, 0.3595], ["Si", 0.6254, 0.3768, 0.3757], ["Ge", 0.8789, 0.1189, 0.3695], ["Si", 0.6141, 0.8795, 0.3574], ["Ge", 0.8794, 0.6229, 0.3682], ["Si", 0.996, 0.2489, 0.327], ["Ge", 0.2539, 0.0035, 0.3259], ["Si", 0.0036, 0.7518, 0.3267], ["Ge", 0.2409, 0.4895, 0.3264], ["Si", 0.5023, 0.2534, 0.3304], ["Ge", 0.7534, 0.0043, 0.3245], ["Si", 0.4984, 0.7455, 0.3226], ["Ge", 0.746, 0.4945, 0.3288], ["Si", 0.1223, 0.125, 0.2855], ["Ge", 0.3778, 0.375, 0.2855], ["Si", 0.1223, 0.625, 0.2855], ["Ge", 0.3778, 0.875, 0.2855], ["Si", 0.6223, 0.125, 0.2855], ["Ge", 0.8778, 0.375, 0.2855], ["Si", 0.6223, 0.625, 0.2855], ["Ge", 0.8778, 0.875, 0.2855], ["Si", 0.0027, 0.0, 0.2447], ["Ge", 0.2472, 0.25, 0.2447], ["Si", 0.0027, 0.5, 0.2447], ["Ge", 0.2472, 0.75, 0.2447], ["Si", 0.5027, 0.0, 0.2447], ["Ge", 0.7472, 0.25, 0.2447], ["Si", 0.5027, 0.5, 0.2447], ["Ge", 0.7472, 0.75, 0.2447], ["Si", 0.1223, 0.375, 0.2039], ["Ge", 0.3778, 0.125, 0.2039], ["Si", 0.1223, 0.875, 0.2039], ["Ge", 0.3778, 0.625, 0.2039], ["Si", 0.6223, 0.375, 0.2039], ["Ge", 0.8778, 0.125, 0.2039], ["Si", 0.6223, 0.875, 0.2039], ["Ge", 0.8778, 0.625, 0.2039], ["Si", 0.0027, 0.25, 0.1632], ["Ge", 0.2472, 0.0, 0.1632], ["Si", 0.0027, 0.75, 0.1632], ["Ge", 0.2472, 0.5, 0.1632], ["Si", 0.5027, 0.25, 0.1632], ["Ge", 0.7472, 0.0, 0.1632], ["Si", 0.5027, 0.75, 0.1632], ["Ge", 0.7472, 0.5, 0.1632], ["Si", 0.1223, 0.125, 0.1224], ["Ge", 0.3778, 0.375, 0.1224], ["Si", 0.1223, 0.625, 0.1224], ["Ge", 0.3778, 0.875, 0.1224], ["Si", 0.6223, 0.125, 0.1224], ["Ge", 0.8778, 0.375, 0.1224], ["Si", 0.6223, 0.625, 0.1224], ["Ge", 0.8778, 0.875, 0.1224], ["Si", 0.0055, 0.9963, 0.0813], ["Ge", 0.25, 0.2514, 0.0817], ["Si", 0.9963, 0.5055, 0.082], ["Ge", 0.2463, 0.749, 0.0815], ["Si", 0.4982, 0.0086, 0.0783], ["Ge", 0.7548, 0.2419, 0.0832], ["Si", 0.5007, 0.4995, 0.0843], ["Ge", 0.7431, 0.7569, 0.0799], ["Si", 0.1117, 0.37, 0.0447], ["Ge", 0.3889, 0.1541, 0.0345], ["Si", 0.1276, 0.8757, 0.0386], ["Ge", 0.37, 0.6104, 0.0433], ["Si", 0.6304, 0.3772, 0.0488], ["Ge", 0.8848, 0.1231, 0.0406], ["Si", 0.6075, 0.872, 0.037], ["Ge", 0.8871, 0.6447, 0.0395], ["Si", 0.0267, 0.2313, 0.0006], ["Ge", 0.2355, 0.0299, 0.0024], ["Si", 0.0372, 0.73, 0.996], ["Ge", 0.2224, 0.498, 0.0023], ["Si", 0.5217, 0.3065, 0.996], ["Ge", 0.7548, 0.9933, 0.0021], ["Si", 0.4706, 0.7392, 0.0008], ["Ge", 0.7568, 0.4994, 0.0101], ["Si", 0.2127, 0.4204, 0.9113], ["O", 0.9826, 0.6417, 0.7191], ["B", 0.9273, 0.3962, 0.9597], ["O", 0.5833, 0.8469, 0.582], ["O", 0.378, 0.1453, 0.8204], ["Si", 0.1869, 0.5945, 0.6427], ["O", 0.5933, 0.4241, 0.5119], ["O", 0.2711, 0.0879, 0.5684], ["O", 0.5392, 0.4877, 0.8728], ["B", 0.0435, 0.6004, 0.7509], ["O", 0.5503, 0.5009, 0.7624], ["B", 0.694, 0.2569, 0.7153], ["B", 0.0558, 0.2775, 0.8688], ["O", 0.6272, 0.436, 0.6275], ["B", 0.3753, 0.9106, 0.9556], ["B", 0.855, 0.8194, 0.6409], ["O", 0.6926, 0.3052, 0.7524], ["B", 0.8935, 0.8424, 0.9452], ["Si", 0.7823, 0.9715, 0.8848], ["O", 0.836, 0.6912, 0.823], ["B", 0.8381, 0.609, 0.8531], ["O", 0.9929, 0.7703, 0.9518], ["B", 0.4707, 0.8851, 0.5758], ["O", 0.6913, 0.5219, 0.4584], ["B", 0.5771, 0.1884, 0.5927], ["O", 0.4729, 0.2861, 0.7782], ["O", 0.4749, 0.8908, 0.4357], ["O", 0.7341, 0.5782, 0.5244], ["O", 0.741, 0.1545, 0.5268], ["B", 0.2181, 0.4782, 0.7747], ["O", 0.1186, 0.1272, 0.9875], ["O", 0.2179, 0.9859, 0.7547], ["O", 0.8707, 0.99, 0.7331], ["B", 0.3699, 0.6659, 0.6861], ["O", 0.4715, 0.2857, 0.8757], ["O", 0.777, 0.2353, 0.4623], ["O", 0.6518, 0.3945, 0.8213], ["O", 0.1638, 0.1842, 0.7724], ["O", 0.6121, 0.0943, 0.4215], ["O", 0.4434, 0.9639, 0.5459], ["O", 0.9717, 0.9133, 0.4347], ["O", 0.8601, 0.0942, 0.8878], ["Si", 0.9494, 0.9266, 0.5771], ["O", 0.9858, 0.8023, 0.555], ["O", 0.9408, 0.5995, 0.8748], ["O", 0.9151, 0.8344, 0.7787], ["O", 0.7563, 0.2583, 0.9176], ["B", 0.3259, 0.439, 0.6039], ["Si", 0.0253, 0.4967, 0.4958], ["O", 0.4822, 0.4372, 0.9759], ["O", 0.3224, 0.5424, 0.7779], ["O", 0.4684, 0.4424, 0.4553], ["B", 0.7448, 0.0829, 0.5582], ["O", 0.2668, 0.5991, 0.683], ["O", 0.5607, 0.2334, 0.6301], ["O", 0.8597, 0.8696, 0.9078], ["O", 0.666, 0.1048, 0.5889], ["O", 0.5075, 0.2248, 0.5616], ["B", 0.6871, 0.6177, 0.5595], ["O", 0.0592, 0.0225, 0.5722], ["O", 0.9421, 0.1667, 0.5026], ["B", 0.8527, 0.2132, 0.8958], ["Si", 0.4458, 0.6013, 0.7617], ["O", 0.3394, 0.4498, 0.89], ["O", 0.1323, 0.6237, 0.9875], ["B", 0.1431, 0.2708, 0.8001], ["O", 0.402, 0.3378, 0.5137], ["Si", 0.4545, 0.7507, 0.4497], ["B", 0.5539, 0.5375, 0.9677], ["O", 0.4872, 0.7128, 0.7896], ["Si", 0.8566, 0.8945, 0.4644], ["B", 0.5473, 0.5013, 0.6059], ["O", 0.7439, 0.7112, 0.5772], ["O", 0.1157, 0.5256, 0.9024], ["O", 0.2631, 0.3079, 0.4495], ["O", 0.8357, 0.8751, 0.979], ["O", 0.4789, 0.9007, 0.9345], ["O", 0.0242, 0.0199, 0.7788], ["B", 0.8173, 0.1439, 0.493], ["Si", 0.5916, 0.3714, 0.7786], ["O", 0.3629, 0.828, 0.9858], ["O", 0.7441, 0.8332, 0.4402], ["O", 0.7526, 0.0945, 0.9612], ["O", 0.1665, 0.4608, 0.4879], ["B", 0.3376, 0.7678, 0.6242], ["O", 0.6069, 0.1241, 0.835], ["O", 0.5845, 0.5719, 0.5759], ["B", 0.0074, 0.2656, 0.5075], ["O", 0.2155, 0.4719, 0.6185], ["Si", 0.6565, 0.0043, 0.8119], ["B", 0.5266, 0.9785, 0.9074], ["B", 0.9735, 0.6619, 0.6797], ["O", 0.882, 0.7362, 0.6687], ["O", 0.4521, 0.0559, 0.8886], ["O", 0.067, 0.2462, 0.8304], ["B", 0.6437, 0.4755, 0.8515], ["O", 0.808, 0.0209, 0.4772], ["B", 0.1922, 0.3405, 0.4811], ["B", 0.6845, 0.801, 0.5979], ["O", 0.5465, 0.659, 0.4192], ["O", 0.652, 0.3273, 0.6856], ["O", 0.853, 0.3855, 0.9916], ["O", 0.7649, 0.9478, 0.8383], ["B", 0.7721, 0.0613, 0.7373], ["O", 0.0461, 0.6069, 0.6526], ["O", 0.9423, 0.8867, 0.6231], ["O", 0.2402, 0.4137, 0.9583], ["B", 0.3259, 0.9972, 0.5459], ["O", 0.9011, 0.7861, 0.492], ["B", 0.7007, 0.1954, 0.9473], ["B", 0.4169, 0.1785, 0.7832], ["B", 0.675, 0.5061, 0.4986], ["B", 0.9384, 0.9441, 0.7637], ["O", 0.9402, 0.2897, 0.8834], ["B", 0.6129, 0.3294, 0.6478], ["O", 0.4035, 0.0978, 0.7535], ["O", 0.4033, 0.7482, 0.6579], ["O", 0.6754, 0.5322, 0.9662], ["O", 0.1549, 0.2997, 0.8916], ["O", 0.1294, 0.5137, 0.7492], ["O", 0.2315, 0.71, 0.617], ["O", 0.0039, 0.2993, 0.9582], ["B", 0.1693, 0.0219, 0.5565], ["O", 0.3735, 0.8512, 0.5977], ["O", 0.6475, 0.9751, 0.9027], ["O", 0.3967, 0.8823, 0.7602], ["O", 0.7353, 0.8396, 0.6317], ["O", 0.1193, 0.1085, 0.4221], ["O", 0.5498, 0.9066, 0.8087], ["B", 0.416, 0.301, 0.5528], ["O", 0.2239, 0.9445, 0.5287], ["O", 0.9653, 0.5017, 0.4512], ["O", 0.4264, 0.502, 0.6154], ["O", 0.6986, 0.0467, 0.7693], ["O", 0.7451, 0.1463, 0.7095], ["Si", 0.4776, 0.1565, 0.8552], ["B", 0.3407, 0.9911, 0.7564], ["O", 0.502, 0.6494, 0.9644], ["B", 0.9221, 0.7252, 0.7964], ["O", 0.1329, 0.6284, 0.417], ["O", 0.7384, 0.5444, 0.8624], ["O", 0.9273, 0.4937, 0.936], ["O", 0.011, 0.6439, 0.7871], ["O", 0.5915, 0.2328, 0.9621], ["B", 0.4485, 0.4065, 0.8789], ["B", 0.4793, 0.8346, 0.7856], ["O", 0.2918, 0.998, 0.9538], ["O", 0.0099, 0.6214, 0.519], ["O", 0.1308, 0.2527, 0.5007], ["O", 0.4581, 0.7025, 0.4916], ["B", 0.9647, 0.7368, 0.5222], ["O", 0.2024, 0.3781, 0.7974], ["O", 0.9626, 0.3802, 0.5161], ["B", 0.1332, 0.065, 0.7687], ["B", 0.4868, 0.3999, 0.4934], ["B", 0.9937, 0.5374, 0.9045], ["O", 0.334, 0.3454, 0.5787], ["O", 0.4423, 0.6526, 0.7175], ["O", 0.8253, 0.987, 0.5627]]}, "definitions": "The barrier for holes is the channel's valence edge less the insulator's, and that for electrons is the insulator's conduction edge less the channel's. By our own rule, the glass's valence edge passes over one filled level for every 20 anions, which in oxides usually puts it 0.2 to 0.7 eV under the highest, and with nitrogen can put it further. Its conduction edge passes over up to as many empty levels that are spread over fewer than ten atoms.", "run_times": ["r²SCAN and HSE06 on the channel's crystal in our DFT code (8 atoms): 40 s on 16 vCPUs (AMD EPYC).", "melt, quench and vibrations of the glass with PET-MAD, 6 runs (130 atoms): 3,027 to 3,882 s each on 4 vCPUs (AMD EPYC).", "r²SCAN relaxation of the glass in our DFT code, 6 runs (130 atoms): 197 to 810 s each on 16 vCPUs (AMD EPYC, Intel Xeon).", "levels of the glass in our DFT code, once with HSE06 and twice with dielectric-dependent PBE0, 6 runs (130 atoms): 247 to 446 s each on 16 vCPUs (AMD EPYC).", "melt and quench of the insulator on the channel with PET-MAD, 10 runs (247 atoms): 593 to 1,406 s each on 16 vCPUs (AMD EPYC, Intel Xeon).", "r²SCAN relaxation of the stack in our DFT code, 10 runs (247 atoms): 156 to 352 s each on 16 vCPUs (AMD EPYC, Intel Xeon)."]}